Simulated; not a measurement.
{"formula": "Cr5Ge3", "space_group": "I4/mcm", "property": "relaxed structure and ground state", "method": {"name": "optB86b-vdW", "program": "VASP 6.6.1", "in_general": "The crystal is relaxed with density functional theory in VASP, a plane-wave PAW code, using optB86b-vdW, a nonlocal van der Waals functional, with spin. DFT starts from a learned potential's guess (PET-MAD or PET-OMat) where that lies near the starting structure, and from the starting structure too where the guess goes far. A few collinear magnetic orders are tried wherever a moment survives, and the relaxation keeps the starting symmetry unless such an order lowers it. All this is at 0 K, for perfectly ordered crystals, without zero-point energy, spin–orbit coupling or a Hubbard U. VASP gives the energies, forces and stresses, and our own optimiser moves the atoms and the cell, with the stress corrected for the finite cutoff.", "caveats": ["This functional's exchange is a GGA's, which makes a magnetic insulator's gap far too narrow, or closes it. In our test rev-vdW-DF2 gave NiCl₂ 1.0 eV, where HSE06 gave 4.2."]}, "notes": ["This functional's exchange is a GGA's, which makes a magnetic insulator's gap far too narrow, or closes it. In our test rev-vdW-DF2 gave NiCl₂ 1.0 eV, where HSE06 gave 4.2."], "values": {"volume_Å3_per_atom": 12.59, "density_g_per_cm3": 7.88, "formation_energy_eV_per_atom": 0.006, "band_gap_eV": 0.0, "magnetic_order": "antiferromagnetic", "net_spin_moment_μB_per_formula_unit": 0.0, "largest_atomic_spin_moment_μB": 0.82}, "structure": {"cell": {"a": 9.276, "c": 4.684}, "sites": [["Cr", "4b", 0, 0.5, 0.25], ["Cr", "16k", 0.0784, 0.2347, 0], ["Ge", "4a", 0, 0, 0.25], ["Ge", "8h", 0.1662, 0.6662, 0]], "relaxed_in": "optB86b-vdW", "starting_structure": "a calculated one from the Materials Project", "before_relaxation": {"space_group": "I4/mcm", "cell": {"a": 9.321, "c": 4.717}, "sites": [["Cr", "4b", 0, 0.5, 0.25], ["Cr", "16k", 0.0782, 0.2351, 0], ["Ge", "4a", 0, 0, 0.25], ["Ge", "8h", 0.1666, 0.6666, 0]]}}, "notes_on_the_results": {"notes": ["Relaxed Cr₅Ge₃: space group I4/mcm, 16 atoms in the primitive cell, 12.59 Å³ per atom, 7.88 g/cm³", "Neighbours: Cr1 has 10 Cr (2 at 2.34 and 8 at 2.82 Å) and 4 Ge at 2.48 Å. Cr2 has 6 Ge (2 at 2.45, 2 at 2.58 and 2 at 2.64 Å) and 5 Cr (1 at 2.45, 2 at 2.76 and 2 at 2.82 Å). Ge1 has 2 Ge at 2.34 Å (180° apart) and 8 Cr at 2.58 Å. Ge2 has 10 Cr (4 at 2.45, 2 at 2.48 and 4 at 2.64 Å).", "Formation energy: 0.006 eV per atom, from antiferromagnetic bcc Cr (space group Im-3m) and Ge (space group Fd-3m).", "Magnetism: undecided, since the lowest states are too close to rank with confidence. The results here are for one of them, which is antiferromagnetic, with no net moment. Spins are opposed in all of the Cr2–Cr2 pairs at 2.45 Å and in all at 2.76 Å. The moments within atomic spheres, whose radii are about 0.4 of each atom's shortest bond and so grow with it, are Cr2 ±0.82 μB. DFT often gives a metal weak moments that the real one lacks, so these may not be real.", "This is the lowest state found from 80 collinear starts. On the structure relaxed from parallel spins, rougher runs with fewer k-points give the states these energies in meV per magnetic atom, by the share of pairs that are opposed: this order (all of Cr2–Cr2 at 2.43 Å, all at 2.76 Å and all at 3.10 Å), −1.1; all of Cr1–Cr1 at 2.34 Å, all of Cr2–Cr2 at 2.43 Å, all at 2.76 Å and all at 3.10 Å (0.2 to 0.7 μB on Cr), −0.9; all of Cr1–Cr1 at 2.34 Å, all of Cr2–Cr2 at 2.43 Å, all at 2.76 Å and all at 3.10 Å (0.2 to 0.8 μB on Cr), −0.8; no moments, 0. With each relaxed and with the full k-points, this state lies 2.3 meV per magnetic atom below the state without moments. The list leaves out further states, from −0.7 up. The atoms that count as magnetic here are 4/5 of the Cr.", "Band gap (optB86b-vdW): none, so it is a metal. The density of states at the Fermi level, averaged over about 0.1 eV, is 0.90 per eV per atom."]}, "run_times": {"this_calculation": ["VASP, optB86b-vdW single point, 84 runs: from 1.8 min (16 atoms, 24 k-points, spin-polarised, light settings) to 74 min (32 atoms, 80 k-points, spin-polarised, light settings) on 32 vCPUs, summing to 17 h.", "The learned potential PET-OMat, finite-difference Hessian to precondition DFT's relaxation, 9 runs (16 atoms): 9 to 17 s each on 4 vCPUs (AMD EPYC), summing to 1.8 min.", "VASP, optB86b-vdW relaxation, 9 runs (16 atoms): from 6.9 min (160 k-points, 4 steps) to 82 min (160 k-points, spin-polarised, 5 steps) on 32 vCPUs, summing to 4.1 h.", "VASP, optB86b-vdW single point with band energies (16 atoms, 320 k-points, bands at 101 k-points, spin-polarised): 23 min on 32 vCPUs (AMD EPYC).", "Together these used 687 vCPU-hours."]}}